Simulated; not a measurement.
{"formula": "Ba2YInTe5", "space_group": "Cmc2_1", "property": "relaxed structure and ground state", "method": {"name": "LAK", "program": "VASP 6.6.1", "in_general": "The crystal is relaxed with density functional theory in VASP, a plane-wave PAW code, using LAK, a meta-GGA functional, with spin. DFT starts from a learned potential's guess (PET-MAD or PET-OMat) where that lies near the starting structure, and from the starting structure too where the guess goes far. A few collinear magnetic orders are tried wherever a moment survives, and the relaxation keeps the starting symmetry unless such an order lowers it. All this is at 0 K, for perfectly ordered crystals, without zero-point energy, spin–orbit coupling, a Hubbard U or long-range dispersion forces. VASP gives the energies, forces and stresses, and our own optimiser moves the atoms and the cell, with the stress corrected for the finite cutoff.", "caveats": ["Spin–orbit coupling, which is left out, may narrow this gap. In our tests on 257 tellurides, pooled over methods from PBE and r²SCAN to hybrids and G₀W₀, it took 0.2 eV off the gap in the median, and up to 0.6."]}, "structure": {"cell": {"a": 4.634, "b": 20.903, "c": 14.591}, "sites": [["Ba", "4a", 0, 0.1186, 0], ["Ba", "4a", 0, 0.1306, 0.3646], ["Y", "4a", 0, 0.2094, 0.6596], ["In", "4a", 0, 0.4422, 0.2453], ["Te", "4a", 0, 0.0516, 0.6293], ["Te", "4a", 0, 0.2901, 0.0172], ["Te", "4a", 0, 0.3103, 0.3106], ["Te", "4a", 0, 0.3543, 0.679], ["Te", "4a", 0, 0.4968, 0.914]], "relaxed_in": "LAK", "starting_structure": "a measured one from the Crystallography Open Database", "before_relaxation": {"space_group": "Cmc2_1", "cell": {"a": 4.514, "b": 20.087, "c": 14.093}, "sites": [["Ba", "4a", 0, 0.119, 0], ["Ba", "4a", 0, 0.1306, 0.3666], ["Y", "4a", 0, 0.2092, 0.6642], ["In", "4a", 0, 0.4444, 0.2483], ["Te", "4a", 0, 0.0492, 0.6314], ["Te", "4a", 0, 0.292, 0.0205], ["Te", "4a", 0, 0.31, 0.3173], ["Te", "4a", 0, 0.3569, 0.6813], ["Te", "4a", 0, 0.4957, 0.9205]]}}, "values": {"volume_Å3_per_atom": 39.26, "density_g_per_cm3": 5.25, "formation_energy_eV_per_atom": -1.475, "band_gap_eV": 1.25, "least_direct_gap_eV": 1.25, "magnetic_order": "none"}, "measured": ["Measured at 153 K: a = 4.514 Å, b = 20.087 Å and c = 14.093 Å (Yin et al., Inorganic Chemistry, 2012; COD 4330894). The relaxed volume is 10.6% larger. In the measured cell, the relaxed fractional coordinates put every atom within 0.06 Å of its measured place."], "notes_on_the_results": {"notes": ["Relaxed Ba₂YInTe₅: space group Cmc2_1, 18 atoms in the primitive cell, 39.26 Å³ per atom, 5.25 g/cm³", "Neighbours: Ba1 and Ba2 have 8 Te at 3.54 to 4.20 Å. Y has 6 Te at 3.04 to 3.33 Å [YTe₆ octahedron, angles 85 to 96°]. In has 4 Te (1 at 2.77, 2 at 2.87 and 1 at 2.92 Å) [InTe₄, with angles of 98, 104, 108 and 120°]. Te1 has 2 In at 2.87 Å (108° apart), 1 Y at 3.33 Å and 2 Ba at 4.03 and 4.20 Å. Te2 has 2 Y at 3.11 Å (96° apart) and 3 Ba (1 at 3.59 and 2 at 3.62 Å). Te3 has 1 In at 2.92 Å, 2 Y at 3.22 Å and 3 Ba (1 at 3.84 and 2 at 3.90 Å). Te4 has 1 Y at 3.04 Å and 4 Ba (2 at 3.54 and 2 at 3.58 Å). Te5 has 1 In at 2.77 Å and 4 Ba (2 at 3.60 and 2 at 3.66 Å).", "Formation energy: −1.475 eV per atom, from bcc Ba (space group Im-3m), hcp Y (space group P6_3/mmc, ferromagnetic in LAK, unlike the real metal), tetragonal In (space group I4/mmm) and trigonal Te (space group P3_121).", "Magnetism: no moments survive from a start with parallel spins.", "Band gap (LAK): 1.25 eV, direct, at Γ. Spin–orbit coupling, which is left out, may narrow this gap. In our tests on 257 tellurides, pooled over methods from PBE and r²SCAN to hybrids and G₀W₀, it took 0.2 eV off the gap in the median, and up to 0.6."]}, "run_times": {"this_calculation": ["VASP, LAK single point (18 atoms, 10 k-points, spin-polarised, light settings): 19 min on 4 vCPUs (Intel Xeon).", "The learned potential PET-OMat, finite-difference Hessian to precondition DFT's relaxation, 2 runs (18 atoms): 13 s each on 4 vCPUs (AMD EPYC).", "VASP, LAK relaxation, 2 runs (18 atoms): 11 min (40 k-points, 3 steps) and 12 min (10 k-points, 6 steps) on 16 vCPUs (Intel Xeon).", "VASP, LAK single point with band energies (18 atoms, 20 k-points, bands at 30 k-points): 9.4 min on 16 vCPUs (Intel Xeon).", "Together these used 10 vCPU-hours."]}}